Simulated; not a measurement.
{"formula": "CeMo6S8", "space_group": "R-3", "property": "magnetic moments under pressure", "method": {"name": "r²SCAN, from cells of slightly less and more volume with the shape and atoms relaxed, at 0 K", "program": "dft", "known_error": "In our tests of r²SCAN on three strongly magnetic metals, the net moment's fall with pressure was within 12% of the measured one in two of them, but three times too small in YFe₂, and in 29 crystals whose d ln m/d ln V was 1 or more, another meta-GGA found no magnetic order in half, and typically differed by a factor of two in the rest."}, "notes": ["The remaining notes are on the crystal's structure and ground state.", "r²SCAN leaves the 4f electron of trivalent Ce at the Fermi level, which can make an insulator a metal. A partly filled 4f shell has several states in r²SCAN, and a calculation can end in one that is up to 0.1 eV per atom above the lowest.", "r²SCAN can give a metal moments that are too large, or that the real one lacks, and can choose the wrong order."], "caution": "Some of these results are doubtful; see the notes after them.", "structure": {"cell": {"a": 9.174, "c": 11.482}, "sites": [["Ce", "3a", 0, 0, 0], ["Mo", "18f", 0.0159, 0.1742, 0.4038], ["S", "6c", 0, 0, 0.2428], ["S", "18f", 0.002, 0.3765, 0.2507]], "relaxed_in": "r²SCAN", "starting_structure": "a calculated one from the Materials Project"}, "values": {"log_moment_slope_with_log_volume": null, "hydrostatic_bulk_modulus_GPa": 79.6}, "ground_state": {"method": "r²SCAN", "program": "dft", "energy_above_hull_meV_per_atom": 0, "magnetic_order": "antiferromagnetic", "kind_of_order_is_decided_in_this_method": false}, "notes_on_the_results": {"notes": ["With 2% less and more volume (steps of 0.02 in ln V), and the shape and atoms relaxed, in the same magnetic order, the pressure changes by +1.68 and −1.50 GPa, which is a bulk modulus of 79.6 GPa. Each 1% of volume changes a by 0.43% and c by 0.14%.", "The integral of the spin density's size, which is 0.08 μB per atom, changes by −1.63% when squeezed and by +1.20% when stretched, but some spins turn over, so no slope is given.", "The remaining notes are on the crystal's structure and ground state.", "The magnetic order is undecided, since the lowest states are too close to rank with confidence.", "The ground state's Fermi level lies about 0.2 eV below a gap of about 0.4 eV, with 2 holes between them for every 30 atoms."]}, "run_times": {"this_property": ["r²SCAN relaxation in a fixed cell, with its SCF unconverged, 11 runs (30 atoms, 160 k-points, spin-polarised): 6.9 to 11 min each on 16 vCPUs (AMD EPYC), summing to 90 min.", "r²SCAN relaxation in a fixed cell, 11 runs (30 atoms, 160 k-points, spin-polarised): from 43 min (3 steps) to 2.1 h (6 steps) on 32 vCPUs (AMD EPYC), summing to 14 h.", "Together these used 457 vCPU-hours."]}}